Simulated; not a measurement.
{"formula": "C8H12N6NiO6", "space_group": "P2_1/c", "property": "orbital make-up of the electronic states", "method": {"name": "r²SCAN+rVV10, with Löwdin's projections of the states", "program": "our DFT code", "known_error": "In our tests on 61 crystals, our DFT code and VASP agreed within 0.05 eV on a centre and 1 point on a share nine times in ten, but another choice of orbitals often changes a share by 10 to 60% of itself, and typically moves a centre by 0.1 eV, or by 0.3 for an early metal's d and 0.7 for a metal's p."}, "notes": ["Our DFT code projects the states on free atoms' orbitals, made orthogonal by Löwdin's method, and our own script averages over energy, so counts and shares are approximate.", "A shell's centre is the mean energy of the middle 80% of its filled states, over all its element's atoms, and its marks are the means around their 10% and 90% points. Its count includes its share of the bonds, so a formally empty shell has one too.", "Energies are from the valence-band top, and states are counted down to −12 eV. A shell may have gaps between its marks, so its centre is a mean and needn't be a level. Weight in a distant band can pull a mark far out, and the centre too.", "The shares of the highest filled and the lowest empty state are means over any states that are degenerate with them. Those within 0.3 eV can differ, since a flatter band nearby can outweigh that state.", "The rest of the states lies in shells that aren't named, such as most elements' outer s, or in no orbital, as between the atoms. Most metals' empty p shells aren't projected on, so their neighbours' counts and shares take in part of that weight.", "The remaining notes are on the crystal's structure and ground state.", "Without a U, the gap in r²SCAN+rVV10 of a compound with moments on an open d shell can be several times too narrow.", "r²SCAN+rVV10 can choose the wrong magnetic order, or give one to a crystal that really has none."], "caution": "Some of these results are doubtful; see the notes after them.", "structure": {"cell": {"a": 7.614, "b": 12.512, "c": 7.662, "beta": 118.91}, "sites": [["Ni", "2a", 0, 0, 0], ["C", "4e", 0.0181, 0.2432, 0.0893], ["C", "4e", 0.2617, 0.1903, 0.0521], ["C", "4e", 0.4101, 0.6004, 0.7207], ["C", "4e", 0.4212, 0.1332, 0.5739], ["O", "4e", 0.0968, 0.5219, 0.2917], ["O", "4e", 0.2697, 0.5515, 0.7293], ["O", "4e", 0.4225, 0.6229, 0.5679], ["N", "4e", 0.1001, 0.1544, 0.0566], ["N", "4e", 0.1199, 0.1688, 0.6038], ["N", "4e", 0.2742, 0.2041, 0.5789], ["H", "4e", 0.1163, 0.7425, 0.3967], ["H", "4e", 0.1076, 0.0404, 0.7197], ["H", "4e", 0.2304, 0.5544, 0.3702], ["H", "4e", 0.3662, 0.1451, 0.0234], ["H", "4e", 0.3447, 0.0621, 0.4873], ["H", "4e", 0.4873, 0.1747, 0.4945]], "relaxed_in": "r²SCAN+rVV10", "starting_structure": "a measured one from the Crystallography Open Database"}, "values": {"filled_shells": {"Ni 3d": {"electrons_per_atom": 8.3, "centre_eV": -1.22, "lower_mark_eV": -4.4, "upper_mark_eV": -0.2}, "C 2p": {"electrons_per_atom": 2.4, "centre_eV": -6.34, "lower_mark_eV": -10.5, "upper_mark_eV": -2.1}, "O 2p": {"electrons_per_atom": 4.8, "centre_eV": -4.08, "lower_mark_eV": -8.1, "upper_mark_eV": -1.4}, "N 2p": {"electrons_per_atom": 3.4, "centre_eV": -5.55, "lower_mark_eV": -11.1, "upper_mark_eV": -2.2}, "H 1s": {"electrons_per_atom": 0.6, "centre_eV": -7.08, "lower_mark_eV": -10.3, "upper_mark_eV": -4.4}}, "shares_within_0.3_eV_of_the_valence_band_top_percent": {"Ni 3d": 68, "O 2p": 15, "N 2p": 9, "C 2p": 3, "the rest": 4}, "shares_within_0.3_eV_of_the_conduction_band_bottom_percent": {"Ni 3d": 59, "N 2p": 15, "C 2p": 13, "O 2p": 6, "H 1s": 1, "the rest": 6}, "shares_of_the_highest_filled_state_percent": {"Ni 3d": 42, "O 2p": 25, "N 2p": 19, "C 2p": 5, "the rest": 8}, "shares_of_the_lowest_empty_state_percent": {"Ni 3d": 71, "C 2p": 9, "O 2p": 8, "N 2p": 6, "H 1s": 2, "the rest": 5}}, "ground_state": {"method": "r²SCAN+rVV10", "program": "our DFT code", "energy_above_hull_meV_per_atom": 175, "magnetic_order": "antiferromagnetic", "kind_of_order_is_decided_in_this_method": false}, "notes_on_the_results": {"notes": ["What a shell has below the lowest energy that is counted, as in the 2s bands of N, O and F, is left out, so its count can be short. That limit may run through a band here, so the marks and centres of C 2p, N 2p and H 1s may depend on it.", "The remaining notes are on the crystal's structure and ground state.", "The magnetic order is undecided, since the lowest states are too close to rank with confidence. The spins lie 7.3 Å or more apart and hardly couple, so they would be paramagnetic at all but the lowest temperatures.", "The gap depends on the order: in r²SCAN+rVV10 and on the same k-points, another state, with a net moment of 2.0 μB per formula unit, has a gap that is 0.07 eV narrower."]}, "run_times": {"this_property": ["Our DFT code, r²SCAN+rVV10 single point with density of states (66 atoms, 48 k-points, 405-point k-mesh for the density of states, spin-polarised): 7.4 min on 16 vCPUs (AMD EPYC)."]}}